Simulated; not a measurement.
{"kind": "a ferroelectric domain wall's energy and its barrier to moving", "material": "MgTe", "phase": "wurtzite (P6₃mc), whose non-polar parent has flat hexagonal layers. That phase is assumed, and needn't be the stable one, nor switch in practice", "condition": "on its own relaxed lattice", "wall": "180° wall on (11-20), the armchair inversion boundary", "method": "Plane-wave PAW DFT at 0 K, with no applied field and no zero-point energy, in our DFT code, whose builds are named with the runs below. The main method is r²SCAN+rVV10, on whose forces the structures were relaxed. The periodic cell has 60 sites and two walls, and is 34 Å long. Its first two vectors are the single domain's, and its third was free. The two domains were joined at a plane and relaxed, from 3 starts. The learned potential PET-MAD then relaxed 15 shaken or shifted copies of one wall, and DFT tried 1 of the other forms that it found. The step is a climbing elastic band of 7 images, on which one wall moves by 2.28 Å to its next like place, everywhere at once. PET-MAD relaxed 4 starting paths, and DFT 1 of them, with steps that the potential proposed. All that was done again in r²SCAN and PBEsol, each from its own relaxed crystal. The values in LDA and HSE06 are single points on the main method's structures, stretched to each one's own lattice, which tend to agree better than separate relaxations would. Our DFT code's energies are on a 3×3×1 k-mesh through Γ, where the relaxations had it shifted, at a cutoff of 300 eV. Its search for lower electronic states was on for each of those points, which were closed shells, without spin. A real wall moves far more easily, by small nuclei and with the help of heat.", "numerical_checks": "In a few early wurtzites and PbTiO₃, VASP's wall energies and barriers on the same structures lay within 3% of these. In 19 walls a search three times as wide changed no energy by over 0.1%, and lowered no barrier by over 3.4 mJ/m² (7%). In short cells of 17 wurtzites and PbTiO₃ the RPA's wall energies lay 3 to 14% over r²SCAN's, and its barriers within 9%. In AgI, CuI and CuBr its energies were 25 to 290% higher, and its barriers up to 41%. In nine fluorites its energies lay within 3%, but for the Pbca wall's, which were about 10 mJ/m² (35 to 71%) lower, and its barriers were up to 54% higher. In longer cells GaN's values moved by under 1%, and the energy and barrier of PbTiO₃'s 90° wall by 1.5 and 11%.", "series": ["Domain walls in MgTe, on its own relaxed lattice, changing the wall", "The 180° wall on (11-20), the armchair inversion boundary, in bulk MgTe that is strained across its polar axis, changing the biaxial strain", "The 180° wall on (11-20), the armchair inversion boundary, in crystals of the wurtzite family on their own lattices, changing the crystal"], "lab_check": "No measured barrier or binding energy was found, nor any directly measured wall energy, so those are unchecked. The main method met five of six marks on walls' structure and gap, which were set beforehand. At GaN's (10-10) wall one domain's Ga layers lie 7.5 pm along c from the other's N layers, against a measured 8 ± 1 (7% less), and the wall expands by 4.7 pm, against 0 ± 4, which is the miss (1.7% of the planes' spacing; Labat et al., doi:10.1021/acsnano.5b03857). That plane is lower than (11-20), as is seen. The gap there is unchanged within 0.4%, where luminescence suggests a fall of 0.55% (arXiv:1607.04036). That met its mark only barely, so small changes of a gap shouldn't be trusted. In GaN with 31% Sc, the steps between facing columns are 2% larger for the metals, and 15% smaller for N, than those imaged in a film that its authors modelled at that share (arXiv:2312.08645).", "wall_energy_mJ_per_m2": {"r²SCAN+rVV10": 86.1, "r²SCAN": 77.3, "PBEsol": 75.9, "LDA": 84.7, "HSE06": 74.5}, "barrier_to_one_step_mJ_per_m2": {"r²SCAN+rVV10": 85.8, "r²SCAN": 85.3, "PBEsol": 78.9, "LDA": 83.7, "HSE06": 83.1}, "agreement": "The methods agree on the sign of the wall's energy, and span 13% of the largest value. The methods agree on the sign of the barrier, and span 8% of the largest value.", "frame": "The wall lies in the xy plane, with the domain A above it and B below, and a step moves it upwards, so that B grows. From the non-polar parent, A's cations are shifted against its anions towards +x, and B's towards −x, and at a 90° wall both towards +z as well. A row is a line of atoms along x.", "in_r²SCAN+rVV10": {"single_domain": {"lattice_Å": {"a": 4.558, "c": 7.43}, "change_of_polarisation_as_the_wall_passes_by_Berry_phases_µC_per_cm2": 87.7}, "expansion_across_the_wall_pm": 9, "offset_of_A's_cation_lattice_from_B's_along_x_and_y_pm": [135, 0], "rows_across_the_wall": {"columns": "element, height above the wall (Å), shift along x (Å) from the middle of its three anions in the basal plane and the two along c", "rows": ["Mg -8.0 -0.920", "Mg -8.0 -0.920", "Mg -5.7 -0.924", "Mg -5.7 -0.924", "Mg -3.4 -0.914", "Mg -3.4 -0.914", "Mg -1.1 -0.830", "Mg -1.1 -0.830", "Mg 1.1 0.829", "Mg 1.1 0.829", "Mg 3.4 0.915", "Mg 3.4 0.915", "Mg 5.7 0.924", "Mg 5.7 0.924", "Mg 8.0 0.921", "Mg 8.0 0.921"]}, "bonds_and_charges": {"about": "An ion's neighbours are the counter-ions within 1.27 times the mean of its three shortest bonds.", "in_a_domain": {"Mg": {"ions_by_number_of_neighbours": {"4": 2}, "shortest_mean_longest_bond_Å": [2.788, 2.789, 2.794], "least_and_most_Bader_charge": [1.61, 1.61]}, "Te": {"least_and_most_Bader_charge": [-1.61, -1.61]}}, "within_2.9_Å_of_the_wall": {"Mg": {"ions_by_number_of_neighbours": {"4": 4}, "shortest_mean_longest_bond_Å": [2.767, 2.789, 2.812], "least_and_most_Bader_charge": [1.61, 1.61]}, "Te": {"least_and_most_Bader_charge": [-1.61, -1.61]}}, "the_same_at_the_top_of_the_step": {"Mg": {"ions_by_number_of_neighbours": {"3": 1, "4": 5}, "shortest_mean_longest_bond_Å": [2.734, 2.779, 2.842], "least_and_most_Bader_charge": [1.6, 1.61]}, "Te": {"least_and_most_Bader_charge": [-1.62, -1.59]}}}, "step": {"wall's_area_in_the_cell_Å2": 58.7, "images'_energies_meV": [0, 40, 219, 314, 101, 314, 207, 40, 0], "share_of_the_step's_dipole_by_formal_charges": [0.0, 0.04, 0.15, 0.27, 0.5, 0.74, 0.86, 0.97, 1.0], "furthest_move": "Mg, by 1.37 Å", "order": "The cell's 2 moving rows go one after another.", "field_that_would_tilt_every_image_below_the_start_to_first_order_MV_per_cm": 20.0}}, "in_r²SCAN": {"lattice_Å": {"a": 4.577, "c": 7.457}, "change_of_polarisation_as_the_wall_passes_by_Berry_phases_µC_per_cm2": 86.9}, "in_PBEsol": {"lattice_Å": {"a": 4.561, "c": 7.41}, "change_of_polarisation_as_the_wall_passes_by_Berry_phases_µC_per_cm2": 87.2}, "band_edges": {"about": "On the k-mesh, with the potentials lined up in the middles of the domains.", "r²SCAN+rVV10": {"gap_of_a_single_domain_eV": 3.161, "gap_of_the_cell_with_walls_eV": 3.109, "shifts_of_its_valence_and_conduction_edges_eV": [0.07, 0.02]}, "HSE06": {"gap_of_a_single_domain_eV": 3.319, "gap_of_the_cell_with_walls_eV": 3.267, "shifts_of_its_valence_and_conduction_edges_eV": [0.08, 0.02]}}, "structure_in_r²SCAN+rVV10": {"about": "The atoms within 5.5 Å of the plane where the domains were joined, in Å.", "cell": [[7.43, 0.0, 0.0], [0.0, 7.894, 0.0], [0.0, 3.947, 34.372]], "atoms": ["Mg -0.769 6.473 -3.458", "Mg 2.946 1.159 -3.458", "Te 0.156 1.201 -3.466", "Te 3.871 6.432 -3.466", "Mg -0.792 2.543 -1.223", "Mg 2.923 5.090 -1.223", "Te 0.113 5.158 -1.177", "Te 3.828 2.475 -1.177", "Mg 0.599 6.490 1.233", "Mg 4.314 1.143 1.233", "Te -0.305 1.210 1.187", "Te 3.410 6.422 1.187", "Mg 0.577 2.526 3.468", "Mg 4.292 5.106 3.468", "Te -0.348 5.148 3.477", "Te 3.367 2.485 3.477"]}, "run_times": ["r²SCAN+rVV10 relaxation of the unit cell in our DFT code, with starts or steps proposed by the learned potential PET-MAD, and its Berry phases (4 atoms): 52 s on 8 vCPUs (Intel Xeon).", "r²SCAN+rVV10 relaxations and elastic bands of a clean wall in our DFT code, with starts or steps proposed by the learned potential PET-MAD (60 atoms): 1,289 s on 16 vCPUs (Intel Xeon).", "r²SCAN+rVV10 single points in our DFT code, with a search for lower electronic states (60 atoms): 109 s on 16 vCPUs (Intel Xeon).", "LDA relaxation of the unit cell in our DFT code, with starts or steps proposed by the learned potential PET-MAD, and its Berry phases (4 atoms): 20 s on 8 vCPUs (AMD EPYC).", "LDA single points in our DFT code, with a search for lower electronic states (60 atoms): 76 s on 16 vCPUs (Intel Xeon).", "HSE06 relaxation of the unit cell in our DFT code, with starts or steps proposed by the learned potential PET-MAD (4 atoms): 129 s on 8 vCPUs (Intel Xeon).", "HSE06 single points in our DFT code, with a search for lower electronic states (60 atoms): 1,171 s on 16 vCPUs (Intel Xeon 6975P-C).", "r²SCAN relaxation of the unit cell in our DFT code, with starts or steps proposed by the learned potential PET-MAD, and its Berry phases (4 atoms): 26 s on 8 vCPUs (AMD EPYC).", "r²SCAN relaxations and elastic bands of a clean wall in our DFT code, with starts or steps proposed by the learned potential PET-MAD (60 atoms): 375 s on 16 vCPUs (AMD EPYC).", "r²SCAN single points in our DFT code, with a search for lower electronic states (60 atoms): 118 s on 16 vCPUs (Intel Xeon).", "PBEsol relaxation of the unit cell in our DFT code, with starts or steps proposed by the learned potential PET-MAD, and its Berry phases (4 atoms): 16 s on 8 vCPUs (AMD EPYC).", "PBEsol relaxations and elastic bands of a clean wall in our DFT code, with starts or steps proposed by the learned potential PET-MAD (60 atoms): 378 s on 16 vCPUs (AMD EPYC).", "PBEsol single points in our DFT code, with a search for lower electronic states (60 atoms): 104 s on 16 vCPUs (Intel Xeon)."]}